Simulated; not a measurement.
{"formula": "Os", "space_group": "P6_3/mmc", "property": "the elastic constants, and the bulk, shear and Young's moduli", "method": {"name": "small strains, starting from the crystal as relaxed in revPBE", "program": "our DFT code", "run_in": "revPBE", "as_run": ["Our DFT code strained the relaxed crystal, in revPBE."], "in_general": "The cell is strained slightly along each independent direction, its atoms are relaxed, and the elastic constants are read from the stresses, in the ground state's own method and magnetic order. The moduli are Hill's means for a dense polycrystal at 0 K. They say how a perfect crystal gives at first, and nothing of when it yields or breaks. Our DFT code, VASP or ABINIT gives the forces and stresses, and our own scripts fit the constants to them. Outside our DFT code they also relax the atoms, and they correct VASP's stress for its cutoff."}, "notes": ["Our DFT code strained the relaxed crystal, in revPBE."], "structure": {"cell": {"a": 2.761, "c": 4.356}, "sites": [["Os", "2c", "1/3", "2/3", 0.25]], "relaxed_in": "revPBE", "starting_structure": "a measured one from the Crystallography Open Database"}, "values": {"bulk_modulus_in_GPa": 390, "shear_modulus_in_GPa": 257, "Young's_modulus_in_GPa": 632}, "notes_on_the_results": {"notes": ["Elastic constants in GPa (atoms relaxed under strains of about 2%, x along a and y in the plane of a and b): C₁₁ = 717, C₁₂ = 215, C₁₃ = 211, C₃₃ = 805, C₄₄ = 251.", "A polycrystal, by Hill's mean: bulk modulus 390 GPa, shear modulus 257 GPa, Young's modulus 632 GPa, Poisson's ratio 0.23."]}, "run_times": {"this_calculation": ["Our DFT code, revPBE relaxation in a fixed cell for the elastic constants, 2 runs (2 atoms, 15,979 k-points, 1 step): 9 to 11 s each on 4 vCPUs (Intel Xeon).", "Our DFT code, revPBE relaxation in a fixed cell for the elastic constants, 2 runs (2 atoms, 15,979 k-points, 3 steps): 13 to 14 s each on 16 vCPUs (AMD EPYC).", "Together these used 8.5 vCPU-minutes."]}}